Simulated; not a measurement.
{"material": "amorphous Si₈₄B₁₆ oxide", "nominal_atomic_percent": {"B": 5.48, "O": 65.75, "Si": 28.77}, "how_its_cells_were_made": "The learned potential PET-MAD-S 1.6 cooled 6 melts of about 101 atoms (starting temperature 4500 K) at 120 K/ps, with its pressure corrected to DFT's, to 45% of their starting temperature, and then to 300 K in a few ps. VASP, in r²SCAN+rVV10 without spin, then relaxed each glass's atoms and volume at 0 K. Springs kept the hot anions from pairing. So fast a quench leaves more disorder than a real glass has, and the composition may really crystallise or unmix.", "caution": "Some of these results are doubtful; see the notes after them.", "cells": 6, "density": {"method": "The volume that VASP's r²SCAN+rVV10 gave after the learned potential's quench.", "known_error": "It was 4% from the measured density (root mean square) in 45 oxide glasses and dense films.", "g_per_cm3": 2.14}, "thermal_conductivity": {"method": "Calculated by the harmonic theory of Allen and Feldman, in r²SCAN+rVV10 without spin, by our plane-wave PAW DFT code. That relaxed each cell's atoms again at its volume, to 0.003 eV/Å, and found its force constants by perturbation theory, at 500 eV and Γ. They were interpolated to 4×4×4 wavevectors, with the long-ranged forces of the Born charges. A mode's diffusivity sums its couplings to the others by the heat flux, and we gave that sum's delta function a Gaussian's standard deviation of 1.5 to 1.6 meV, which is four spacings of the lower half of the modes. The modes have Bose–Einstein statistics, and the structure is frozen at every temperature. Anharmonicity, the long free paths of sound waves, any electrons' heat and a film's interfaces are left out.", "known_error": "It usually reads low, and it failed its check on films. For about 55 bulk oxide glasses at room temperature, it gave a median 0.8 of the measured value, and 0.65 to 1.1 for eight in ten. About a quarter of those were measured as diffusivities, which we multiplied by our own heat capacities. For 19 oxide and nitride films the median was 0.8 too, but that range was 0.5 to 1.6, and it predicted the changes between one laboratory's films no better than assuming none. In–Zn and In–Ga–Zn oxides read 0.45 to 0.75, and no oxide of Hf or Zr could be checked. Other temperatures are nearly unchecked, and the cold values can be much lower still, as Si₃N₄'s was at 100 K.", "numerical_tests": "In tests on three to fourteen oxide cells each, other k-points, a higher cutoff or HSE06 moved the value at 300 K by under 2%. Twice the atoms moved Al₂O₃'s by 2%, and SiO₂'s by −1 ± 8%. VASP's force constants, with our own sum, agreed within 3% in two cells.", "at_300_k_w_per_m_k": 0.857, "its_standard_error_over_the_cells": 0.02, "by_cell_at_300_k_w_per_m_k": {"1": 0.887, "2": 0.898, "3": 0.847, "4": 0.787, "5": 0.875, "6": 0.846}, "thermal_diffusivity_at_300_k_mm2_per_s": 0.535, "by_temperature_w_per_m_k": {"100 K": 0.431, "150 K": 0.594, "200 K": 0.709, "250 K": 0.793, "300 K": 0.857, "400 K": 0.946, "500 K": 1.0, "600 K": 1.04}}, "minimum_thermal_conductivity": {"method": "Cahill and Pohl's formula, for comparison, with the speeds of sound from Voigt's averages of VASP's r²SCAN+rVV10 elastic constants. For those a learned potential proposed how the ions follow a strain.", "known_error": "For about 75 oxides and nitrides, the value at 300 K was a median 1.0 times the measured one, and 0.7 to 1.6 for eight in ten. Such cells' Young's moduli average about a fifth under the measured ones, so the speeds are probably a tenth low.", "longitudinal_and_transverse_speeds_km_per_s": [5.43, 3.27], "at_300_k_w_per_m_k": 0.97, "at_high_temperature_w_per_m_k": 1.1}, "thermodynamics": {"method": "Our harmonic sums over the same r²SCAN+rVV10 modes of our DFT code, at constant volume.", "known_error": "They weren't checked against measurements. They leave out anharmonicity, expansion, the glass transition and the configurational entropy.", "heat_capacity_j_per_g_k": {"100 K": 0.27, "150 K": 0.419, "200 K": 0.546, "250 K": 0.655, "300 K": 0.749, "400 K": 0.895, "500 K": 0.997, "600 K": 1.07}, "vibrational_entropy_at_300_k_j_per_k_and_mole_of_atoms": 13.9, "zero_point_energy_mev_per_atom": 109.0}, "vibrations": {"method": "Our sums over the same harmonic r²SCAN+rVV10 modes and Allen–Feldman diffusivities of our DFT code, with the cells pooled. A participation ratio is 1 where all atoms share a mode's energy equally.", "known_error": "They weren't checked against measurements. In four cells of various glasses, VASP's wavenumbers agreed within about 5 cm⁻¹ (root mean square). So small a cell describes the lowest band poorly, and overstates a localised mode's participation ratio.", "columns": ["per cent of the modes", "their mean diffusivity in mm²/s", "per cent of the conductivity at 300 K", "their mean participation ratio at Γ", "per cent of the infrared intensity at Γ, by the Born charges of every cell"], "by_wavenumber_per_cm": {"0 to 100": [6.7, 0.925, 19.9, 0.47, 0.0], "100 to 200": [10.8, 0.787, 26.6, 0.5, 0.1], "200 to 300": [10.7, 0.616, 19.1, 0.48, 0.5], "300 to 400": [12.3, 0.471, 14.9, 0.49, 3.1], "400 to 500": [11.3, 0.334, 8.6, 0.44, 8.6], "500 to 600": [5.3, 0.267, 2.7, 0.37, 2.6], "600 to 700": [5.7, 0.335, 2.9, 0.3, 2.6], "700 to 800": [5.6, 0.358, 2.5, 0.31, 2.8], "800 to 900": [6.8, 0.165, 1.1, 0.23, 5.3], "900 to 1000": [4.7, 0.058, 0.2, 0.11, 9.7], "1000 to 1100": [7.0, 0.164, 0.6, 0.17, 34.9], "1100 to 1200": [7.2, 0.244, 0.7, 0.22, 13.6], "1200 to 1300": [2.3, 0.183, 0.1, 0.11, 3.9], "1300 to 1400": [2.3, 0.193, 0.1, 0.06, 9.0], "1400 to 1500": [1.0, 0.197, 0.0, 0.06, 3.0], "1500 to 1600": [0.1, 0.043, 0.0, 0.02, 0.2], "2000 to 2100": [0.1, 0.007, 0.0, 0.02, 0.2]}}, "dielectric_response": {"method": "Perturbation theory in r²SCAN+rVV10 by our DFT code, on a shifted 2×2×2 mesh, with the ions' part from the harmonic modes at Γ. One soft mode can dominate that part in a cell, so these are medians over every cell.", "known_error": "These weren't themselves checked against measurements. In 356 oxide cells both constants were a median 2% above those of a method in VASP, whose static constant erred by about 25% against measured oxides. That one was 1.6 to 1.8 times too high for five of nine films with much La or Zr, and only 0.4 to 0.6 of the four highest measured constants, those of Nb₂O₅, SrTa₂O₆, LaLuO₃ and a bismuth borate.", "electronic_dielectric_constant": 2.11, "static_dielectric_constant": 3.68, "mean_born_charges_e": {"B": 2.23, "O": -1.58, "Si": 3.2}}, "notes_on_the_results": {"caution": ["In these cells, as last relaxed in r²SCAN+rVV10 by our DFT code, boron has only two neighbours within 2 Å at 1 of 34 sites. The learned potential's fast quench often leaves such atoms, which a real glass needn't have. In r²SCAN+rVV10, cells with them typically have a harmonic mode at 1,800 to 2,100 cm⁻¹, which cells without them lack."]}, "run_times": ["r²SCAN+rVV10 relaxation, perturbation theory with a field and Allen–Feldman sums in our DFT code, 6 runs (97 to 102 atoms): 334 to 1,216 s each on 16 vCPUs (AMD EPYC)."]}